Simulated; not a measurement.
{"formula": "Ba2SnSbTe5", "space_group": "Cmc2_1", "property": "electric field gradients and quadrupole couplings", "method": {"name": "r²SCAN+rVV10", "program": "dft", "known_error": "In our tests on 74 crystals, 83 quadrupole couplings of various elements lay typically 10% from the measured ones, and within 25% four times in five, though small ones can be far off."}, "notes": ["The gradients are for atoms at rest. Vzz is the tensor's principal value of largest size. A coupling is the size of eQVzz/h, for the isotope's tabulated quadrupole moment Q (Stone, IAEA, INDC(NDS)-0833, 2021). A site's number counts its element's sites in the structure's order.", "Spin–orbit coupling is left out, which can move the gradients at and beside Sn, Sb and Te. In our tests it moved some heavy elements' by next to nothing, and Bi's in Bi₂Se₃ by over half."], "caution": "Some of these results are doubtful; see the notes after them.", "values": {"sites": {"Ba1": {"Vzz_1e21_V_per_m2": 5.08, "asymmetry": 0.77, "isotope": "137Ba", "quadrupole_coupling_size_MHz": 29.0, "highest_NQR_line_MHz": 15.9}, "Ba2": {"Vzz_1e21_V_per_m2": 4.66, "asymmetry": 0.95, "isotope": "137Ba", "quadrupole_coupling_size_MHz": 26.6, "highest_NQR_line_MHz": 15.2}, "Sn": {"Vzz_1e21_V_per_m2": -6.75, "asymmetry": 0.88}, "Sb": {"Vzz_1e21_V_per_m2": 11.7, "asymmetry": 0.62, "Vzz_axis": "along a", "isotope": "121Sb", "quadrupole_coupling_size_MHz": 153, "highest_NQR_line_MHz": 43.2}, "Te1": {"Vzz_1e21_V_per_m2": 45.2, "asymmetry": 0.39}, "Te2": {"Vzz_1e21_V_per_m2": -37.0, "asymmetry": 0.88}, "Te3": {"Vzz_1e21_V_per_m2": 23.9, "asymmetry": 0.57}, "Te4": {"Vzz_1e21_V_per_m2": 44.8, "asymmetry": 0.0}, "Te5": {"Vzz_1e21_V_per_m2": 42.0, "asymmetry": 0.14}}}, "structure": {"cell": {"a": 4.902, "b": 20.15, "c": 13.396}, "sites": [["Ba", "4a", 0, 0.1141, 0], ["Ba", "4a", 0, 0.1253, 0.3793], ["Sn", "4a", 0, 0.4361, 0.2382], ["Sb", "4a", 0, 0.2166, 0.6631], ["Te", "4a", 0, 0.0446, 0.6367], ["Te", "4a", 0, 0.2848, 0.0241], ["Te", "4a", 0, 0.3069, 0.3256], ["Te", "4a", 0, 0.357, 0.6877], ["Te", "4a", 0, 0.4977, 0.921]], "relaxed_in": "r²SCAN+rVV10", "starting_structure": "a calculated one from the Alexandria database"}, "ground_state": {"method": "r²SCAN+rVV10", "program": "dft", "energy_above_hull_meV_per_atom": 33, "magnetic_order": "none"}, "notes_on_the_results": {"notes": ["By Löwdin's projections, Sb's p orbital along the axis of Vzz holds 0.84 electrons, and the two across it 0.92 each on average. These counts move charge from anions to cations, so they compare only between sites with like neighbours, and to about 0.03 electron. In our tests an imbalance of under 0.2 electron followed the gradient poorly.", "At Ba1, Ba2, Sn, Te1, Te2, Te3, Te4 and Te5, a coarser mesh of k-points may change the gradient by up to a quarter, or by 0.04 × 10²¹ V/m² where it is small.", "Where the asymmetry is near 1, Vzz's sign and axis say little."]}, "run_times": {"this_property": ["r²SCAN+rVV10 single point with electric field gradients, 2 runs (18 atoms): 34 s (144 k-points) and 56 s (375 k-points) on 16 vCPUs (AMD EPYC).", "r²SCAN+rVV10 single point (18 atoms, 144 k-points): 46 s on 16 vCPUs (AMD EPYC).", "Together these used 36 vCPU-minutes."]}}